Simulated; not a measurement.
{"formula": "Cs3Li2PuCl9", "space_group": "P-3m1", "property": "band gap", "method": {"name": "HSE06, without phonons or spin–orbit coupling", "program": "dft", "known_error": "We have no test on such magnets, and in our tests on four magnetic dioxides of actinides HSE06 missed the measured gap by 0.3 eV on average."}, "notes": ["Spin–orbit coupling, which is left out, splits a partly filled f shell, and may change this gap markedly.", "The remaining notes are on the crystal's structure and ground state.", "A partly filled 5f shell has several states in r²SCAN, and a calculation can end in one that is up to 0.1 eV per atom above the lowest, with another gap and another ranking of the magnetic orders.", "r²SCAN puts the filled 5f levels of plutonium too high and the empty ones too low, so the real gap may be much wider than r²SCAN's, as it was by 1.5 to 2 eV in our tests of three dioxides.", "r²SCAN+rVV10 can choose the wrong magnetic order, or give one to a crystal that really has none."], "caution": "The crystal's structure or ground state is in some doubt; see the notes after the results.", "values": {"band_gap_eV": 2.05, "gap_type": "direct", "valence_top_at": "A", "conduction_bottom_at": "A", "least_direct_gap_eV": 2.05, "band_gap_with_spin_orbit_eV": null}, "structure": {"cell": {"a": 7.316, "c": 9.197}, "sites": [["Cs", "1a", 0, 0, 0], ["Cs", "2d", "1/3", "2/3", 0.306], ["Li", "2d", "1/3", "2/3", 0.895], ["Pu", "1b", 0, 0, 0.5], ["Cl", "3e", 0.5, 0, 0], ["Cl", "6i", 0.1664, 0.8336, 0.6642]], "relaxed_in": "r²SCAN+rVV10", "starting_structure": "a calculated one from the Alexandria database"}, "ground_state": {"method": "r²SCAN+rVV10", "program": "dft", "energy_above_hull_meV_per_atom": 12, "band_gap_eV": 0.96, "band_gap_with_spin_orbit_eV": 1.15, "magnetic_order": "ferromagnetic", "kind_of_order_is_decided_in_this_method": false}, "notes_on_the_results": {"notes": ["Both edges belong to the majority spin.", "HSE06 with spin–orbit coupling isn't set up here for magnets. The change that the coupling makes in r²SCAN+rVV10 would leave a gap of 2.24 eV, but what it does to this partly filled shell there needn't hold in HSE06.", "The remaining notes are on the crystal's structure and ground state.", "The ground state's moments on plutonium are the spins alone, without the orbital moments that spin–orbit coupling brings. The real moments on plutonium, and their order, may be quite different, or they may vanish.", "The magnetic order is undecided, since the lowest states are too close to rank with confidence. The spins lie 7.3 Å or more apart and hardly couple, so they would be paramagnetic at all but the lowest temperatures."]}, "run_times": {"this_property": ["HSE06 single point with band energies, 2 runs (15 atoms, 18 k-points, bands at 2 k-points, spin-polarised): 5.7 to 8.4 min each on 16 vCPUs (Intel Xeon).", "PBEsol+U single point, 2 runs (15 atoms, 9 k-points, spin-polarised): 12 to 27 s each on 4 vCPUs (Intel Xeon).", "PBEsol+U search for the lowest filling of the orbitals (15 atoms, 9 k-points, spin-polarised, light settings): 2.0 min on 4 vCPUs (Intel Xeon).", "Together these used 3.9 vCPU-hours."]}}